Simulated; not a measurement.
{"formula": "Ba5Bi3O", "space_group": "I4/mcm", "property": "magnetic ground state among collinear orders", "method": {"name": "r²SCAN+rVV10", "program": "dft", "known_error": "On insulators without a U in our tests, it told rightly whether a magnet has a net moment or is an antiferromagnet in 124 of 135, missed measured ordered moments by 0.4 μB on average, and gave an order to 9 of 22 that really have none. Its competing phases and elements may have used one too. Put on one zero, their energies agreed within 0.13 meV per atom in nine of ten, but about one magnetic run in fifty ended in another state."}, "notes": ["The moments are spins alone, and a site's is that within a sphere whose radius is about 0.4 of its atom's shortest bond.", "A label such as Bi2 counts that element's sites, in the structure's order.", "The values with spin–orbit coupling rest on a further run, with no atom moved and the spins started along c. All the others leave it out.", "The ground state's band edges weren't searched for again with spin–orbit coupling, so its gap with that may be too wide. The ground state's two gaps alone don't show whether spin–orbit coupling has inverted the bands.", "Without spin–orbit coupling, the gap in r²SCAN+rVV10 of a compound of Pb, Bi or Po can be far wider than the real one, as it is in PbTe and Bi₂Te₃.", "With spin–orbit coupling a gap in r²SCAN+rVV10 is usually too narrow, unless the bands are inverted, so it needn't be nearer the real one than the gap without."], "caution": "Some of these results are doubtful; see the notes after them.", "values": {"magnetic_order": "antiferromagnetic", "kind_of_order_is_decided_in_this_method": true, "net_moment_μB_per_formula_unit": 0.0, "site_moments_μB": {"Bi2": [0.21, -0.21]}, "with_spin_orbit": {"sizes_of_spin_moments_μB": {"Bi": {"from": 0.0, "to": 0.17}}}, "without_it_on_the_same_k_points": {"sizes_of_spin_moments_μB": {"Bi": {"from": 0.0, "to": 0.22}}}, "list_of_orders": [{"order": "the ground state's order (spins opposed in half of the Bi2–Bi2 pairs at 5.10 Å and none at 8.37 Å)", "energy_meV_per_magnetic_atom": -6.7}, {"order": "spins opposed in half of the Bi2–Bi2 pairs at 5.10 Å and all at 8.37 Å", "energy_meV_per_magnetic_atom": -6.5}, {"order": "spins opposed in none of the Bi2–Bi2 pairs at 5.10 Å and all at 8.37 Å", "energy_meV_per_magnetic_atom": -0.3}, {"order": "parallel spins", "energy_meV_per_magnetic_atom": 0}]}, "structure": {"cell": {"a": 9.3, "c": 15.952}, "sites": [["Ba", "4c", 0, 0, 0], ["Ba", "16l", 0.1508, 0.6508, 0.1538], ["Bi", "4a", 0, 0, 0.25], ["Bi", "8h", 0.3625, 0.8625, 0], ["O", "4b", 0, 0.5, 0.25]], "relaxed_in": "r²SCAN+rVV10", "starting_structure": "a calculated one from the Alexandria database"}, "ground_state": {"method": "r²SCAN+rVV10", "program": "dft", "energy_above_hull_meV_per_atom": 4}, "notes_on_the_results": {"notes": ["By their coarse meshes of k-points, the list's energies can be several meV off.", "Spins are parallel out to 3.62 Å, and opposed in half of the Bi2–Bi2 pairs at 5.10 Å and in all at 7.21 Å. The spins form (110) layers 1.8 to 3.0 Å apart, three up and three down.", "This is the lowest state found from ten collinear starts. The list's distances and energies, per magnetic atom, are from rougher runs with fewer k-points, on the structure relaxed from parallel spins. With the two compared states relaxed and with the full k-points, this state lies 6.8 meV per magnetic atom below parallel spins. The list leaves out further states, from +5.0 up. In the list, the state at 0 is a metal. The atoms that count as magnetic here are 2/3 of the Bi."]}}